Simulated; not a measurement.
{"series": "RuCl4* + AlCl2* → AlCl3* + RuCl3*, on the clean faces of conductors", "what_changes": "the face", "about": "These values are gathered from the members' own records, and the series may have further members that aren't given here. A pair of members is compared in the methods that have both. The methods disagree on it if two put it in opposite orders, each by more than any stated margin, and it's otherwise too close to tell if one is within that margin. Signs are counted likewise. A percentage is null where the mean size is within the margin. Agreement between methods doesn't show that they're right.", "quantities": [{"quantity": "the reaction's energy, in eV", "methods_and_checks": ["Plane-wave PAW DFT. rev-vdW-DF2 made the structures and vibrations, from starts that learned potentials proposed, and r²SCAN+rVV10, optB88-vdW and RPBE are single points on those structures. optB88-vdW is close kin to rev-vdW-DF2, so their agreement shows little, and RPBE has no dispersion, so it binds large fragments too weakly. A star marks what is adsorbed. Each fragment is alone in its cell on a clean face, where a film that grows is crowded and rough. Energies are electronic, with no zero-point energy unless they say so. Against 9 binding energies of H, O and small molecules on Ru, Rh and Ir, derived from measurements, the mean absolute error was 0.33 eV (29% of the mean size) in rev-vdW-DF2, 0.49 (43%) in r²SCAN+rVV10, 0.33 (29%) in optB88-vdW and 0.29 (25%) in RPBE. In rev-vdW-DF2, all of them were too strong. RPBE's error is mostly that of NH₃ and two alkanes, which it binds too weakly or not at all. In rev-vdW-DF2, 7 differences between them of over 0.2 eV (0.61 on average) were 25% off, and 100% had the right sign. So rev-vdW-DF2 missed our pass mark (0.2 eV and 25%, with differences under 50% off and 85% right in sign). Trends between faces are barely tested. No measured case had a halogen, a precursor or a large ligand, or was on Mo or a compound. In all 26 whole reactions that were checked against tabulated enthalpies (of metal halides, carbonyls and RuO₄), all four methods put the way from the gaseous precursor to the film too far uphill, by a mean 1.6 to 1.9 eV a molecule (47% to 57% of the mean size). Their spread doesn't show this error, and how it's shared among the steps is unknown."], "members": [{"member": "RuAl(100)", "note": "RuCl3* is 0.34 eV higher in rev-vdW-DF2 in the lowest pose found with no bond past the usual limit.", "rev-vdW-DF2": -0.73, "r²SCAN+rVV10": -0.63, "optB88-vdW": -0.75, "RPBE": -0.82}, {"member": "RuAl(110)", "rev-vdW-DF2": 0.29, "r²SCAN+rVV10": 0.26, "optB88-vdW": 0.31, "RPBE": 0.42}], "agreement": {"margin": 0.05, "all methods but RPBE": {"on_each_member's_sign": {"agree": 2, "disagree": 0}, "on_each_pair's_order": {"agree": 1, "disagree": 0}}, "all methods": {"on_each_member's_sign": {"agree": 2, "disagree": 0}, "on_each_pair's_order": {"agree": 1, "disagree": 0}}, "r²SCAN+rVV10 against rev-vdW-DF2": {"on_each_member's_sign": {"agree": 2, "disagree": 0}, "on_each_pair's_order": {"agree": 1, "disagree": 0}, "mean_difference": 0.035, "mean_absolute_difference_as_percent_of_the_mean_size": 12.7, "mean_absolute_difference_in_changes_between_members_as_percent_of_their_mean_size": 12.7}, "optB88-vdW against rev-vdW-DF2": {"on_each_member's_sign": {"agree": 2, "disagree": 0}, "on_each_pair's_order": {"agree": 1, "disagree": 0}, "mean_difference": 0.0, "mean_absolute_difference_as_percent_of_the_mean_size": 3.9, "mean_absolute_difference_in_changes_between_members_as_percent_of_their_mean_size": 3.9}, "RPBE against rev-vdW-DF2": {"on_each_member's_sign": {"agree": 2, "disagree": 0}, "on_each_pair's_order": {"agree": 1, "disagree": 0}, "mean_difference": 0.02, "mean_absolute_difference_as_percent_of_the_mean_size": 21.6, "mean_absolute_difference_in_changes_between_members_as_percent_of_their_mean_size": 21.6}}}, {"quantity": "the barrier, as the rise from the reactants to the highest of them, the top and the products, in eV", "methods_and_checks": ["Plane-wave PAW DFT. rev-vdW-DF2 made the structures and vibrations, from starts that learned potentials proposed, and r²SCAN+rVV10, optB88-vdW and RPBE are single points on those structures. optB88-vdW is close kin to rev-vdW-DF2, so their agreement shows little, and RPBE has no dispersion, so it binds large fragments too weakly. A star marks what is adsorbed. Each fragment is alone in its cell on a clean face, where a film that grows is crowded and rough. Energies are electronic, with no zero-point energy unless they say so. Against 15 barriers of small molecules on Ru, Rh, Ir and NiAl, derived from measurements (three are those of functionals that match molecular beams, one of them RPBE), the mean absolute error was 0.41 eV (46% of the mean size) in rev-vdW-DF2, 0.50 (55%) in r²SCAN+rVV10, 0.35 (39%) in optB88-vdW and 0.16 (18%) in RPBE. On average rev-vdW-DF2 put the 7 from the gas 0.56 eV (77%) too low, the 5 splittings on the surface 0.29 eV (31%) too low and the 3 recombinations 0.28 eV (22%) too high. In rev-vdW-DF2, 29 differences between them of over 0.2 eV (0.87 on average) were 58% off, and 86% had the right sign. So rev-vdW-DF2 missed our pass mark (0.2 eV and 25%, with differences under 50% off and 85% right in sign). RPBE met it. Trends between faces are barely tested. No measured case had a halogen, a precursor or a large ligand, or was on Mo or a silicide. In all 26 whole reactions that were checked against tabulated enthalpies (of metal halides, carbonyls and RuO₄), all four methods put the way from the gaseous precursor to the film too far uphill, by a mean 1.6 to 1.9 eV a molecule (47% to 57% of the mean size). Their spread doesn't show this error, and how it's shared among the steps is unknown."], "members": [{"member": "RuAl(100)", "note": "RuCl3* is 0.34 eV higher in rev-vdW-DF2 in the lowest pose found with no bond past the usual limit. ", "rev-vdW-DF2": 0.28, "r²SCAN+rVV10": 0.4, "optB88-vdW": 0.22, "RPBE": 0.51}, {"member": "RuAl(110)", "note": "The top has a moment, but r²SCAN+rVV10 would make the whole slab a magnet. So that method ran without spin, and its energy includes rev-vdW-DF2's change with spin, of -0.00 eV. ", "r²SCAN+rVV10": 0.85, "optB88-vdW": 0.74, "RPBE": 0.97}]}]}